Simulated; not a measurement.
{"formula": "LaTaO4", "space_group": "Pbca", "property": "vacancy", "of": {"defect": "La vacancy", "charge": 0}, "method": {"name": "r²SCAN supercell, relaxed in a fixed cell", "program": "dft", "known_error": "In 25 pure metals the vacancy's energy was 0.3 eV from the measured one on average and up to 1.1 eV off, and five vacancies other than O's in compounds with a gap were 0.2 to 1.1 eV too low; no alloy or metallic compound was checked, and of magnetic compounds only two oxides, whose O vacancies were 0.3 and 0.9 eV too high."}, "notes": ["Only the neutral defect was calculated, though in a crystal with a gap a charged one may cost less.", "The values leave out spin–orbit coupling.", "The remaining notes are on the crystal's structure and ground state.", "A real form can lie above another if it is made at high pressure or temperature. DFT can also misrank two forms, as r²SCAN puts rutile above anatase, and hcp Co above bcc.", "In a wide-gap oxide of Ti, V, Nb, Ta, Mo or W, the gap in r²SCAN is typically 0 to 15% below the measured edge of absorption, by our tests."], "values": {"formation_energy_with_its_atom_put_in_its_element_eV": null, "element_as": null, "change_of_net_moment_muB": null}, "structure": {"cell": {"a": 7.523, "b": 7.962, "c": 11.1}, "sites": [["La", "8c", 0.247, 0.1275, 0.0262], ["Ta", "8c", 0.0003, 0.6156, 0.7503], ["O", "8c", 0.0021, 0.1265, 0.2472], ["O", "8c", 0.07, 0.122, 0.5801], ["O", "8c", 0.0685, 0.6266, 0.5793], ["O", "8c", 0.2499, 0.126, 0.8067]], "relaxed_in": "r²SCAN", "starting_structure": "a calculated one from the Materials Project"}, "ground_state": {"method": "r²SCAN", "program": "dft", "energy_above_hull_meV_per_atom": 19, "magnetic_order": "none"}, "notes_on_the_results": {"notes": ["Its energy isn't settled. The crystal itself has a lower form, into which the defect lets it relax. With the atom put back, the supercell of 96 atoms relaxes to 6 meV per atom under the crystal, or 0.55 eV in all. There O has moved furthest, by 0.36 Å, and to within 0.1 Å the space group is Pnma. In a supercell of 96 atoms that repeats every 11.0 Å, the calculation gave 13.42 eV for the vacancy, against double hcp La (space group P6_3/mmc). The vacancy is set against the supercell relaxed without it, which lies 0.55 eV under the undistorted crystal. The cell's net moment changed by 1.00 μB. A lone vacancy's energy in this crystal may be very different, so nothing here counts as a value. A learned potential (PET-OMat) finds the crystal itself ready to distort, as DFT does, so DFT started from the undistorted crystal. There was no general search for other minima, and one may be lower. Eight further starting structures for DFT had a new bond between two of the vacancy's anions, or one anion moved into the empty site. One of the first kind gave the lowest form. Its lead over the other forms may include the crystal's own gain.", "The remaining notes are on the crystal's structure and ground state.", "The crystal's structure is within 0.1 Å of space group Pbcm.", "The crystal lies 19 meV per atom above another structure of this formula, a measured one (COD 1528966) in space group P2_1/c."]}, "run_times": {"this_property": ["The learned potential PET-OMat, relaxations of a supercell with a vacancy (95 atoms, 1 defect position): 2.4 min on 16 vCPUs (AMD EPYC).", "r²SCAN relaxation in a fixed cell, 19 runs (4 k-points): from 37 s (96 atoms, 6 steps) to 2.8 min (95 atoms, spin-polarised, 16 steps) on 16 vCPUs (AMD EPYC), summing to 25 min.", "r²SCAN single point, 23 runs: from 18 s (48 atoms, 32 k-points) to 2.4 min (95 atoms, 16 k-points, spin-polarised) on 16 vCPUs (AMD EPYC), summing to 18 min.", "r²SCAN single point (48 atoms, 8 k-points): 15 s on 4 vCPUs (AMD EPYC).", "Together these used 12 vCPU-hours.", "Its runs, timed or not, include those on the perfect crystal, but not any shared ones behind its element's energy."]}}